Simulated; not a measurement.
{"material": "amorphous SiO₂/largely crystalline HfO₂ with an oxide layer of 50% Ce and 50% Te", "family": "dipole layers between amorphous silica and largely crystalline hafnia", "design": {"dopant": "Ce", "codopant": "Te", "share": 50}, "added_cations_1e14_per_cm2": {"Ce": 3.63, "Te": 3.63}, "method": "Learned potentials made this structure. NEP89 quenched the two films, and PET-MAD relaxed them, and then, with every mass set to 25 u, melted the middle of the stack at 5000 K, held it at 3200 K for 4.5 ps, cooled it to 1400 K in 9 ps and then to 100 K, and relaxed it. r²SCAN at 500 eV (PAW, Γ point, dipole correction) then relaxed it for up to 12 steps, towards 0.12 eV/Å. Atoms tagged 0 stayed where the potentials put them, and those tagged 2 moved as one body. The undoped stacks' and crystalline oxides' values were calculated beforehand in the DFT code, with the same PAW files. A threshold shift is the vacuum step of a blank, which is the same stack with a layer of HfO₂, less this stack's.", "check_against_measurements": "This method missed its check: for six elements, differences between mean shifts were 0.32 V off, where 0.25 was allowed and predicting no change gives 0.44. That supports a large change's direction, and not its size. The other quantities are unchecked. No measured shift was compared for Ce. No measured shift was compared for Te.", "limits": "There is no silicon channel, gate metal or fixed charge, and the layer was put at the interface by hand. The potentials have no explicit long-range electrostatics. PET-MAD's energies favour large dipoles more than r²SCAN's do, so it probably exaggerates differences between layers. The slab's free faces can set its gap. The melt's height is fixed by an assumed volume for each oxide, which the added thickness mostly repeats.", "note": "This is one small glass. Its step scatters from glass to glass by 0.6 to 1.2 V, depending on the layer, so only the mean of many is a prediction. A state's shares are as the DFT code divides it among the atoms, and another division would give other shares.", "zero_of_the_shifts": "The blank only adds HfO₂ to HfO₂, which should shift nothing, yet its vacuum step lies 0.26 ± 0.05 V from that of the stack with no layer, for an unknown cause. So the zero of these shifts is unsure by about that much, and those from the blank were mostly more negative than the measured ones.", "threshold_shift_of_all_cells_V": {"mean": -0.607, "standard_error": 0.07, "cells": 121, "mean_from_the_stack_with_no_layer": -0.352}, "r2SCAN": {"vacuum_step_hafnia_less_silica_eV": -1.957, "slab_gap_eV": 1.429, "highest_filled_state_shares": {"Si": 0.01, "O": 0.7, "Hf": 0.01, "Te": 0.16, "Ce": 0.12}, "lowest_empty_state_shares": {"Si": 0.0, "O": 0.05, "Hf": 0.0, "Te": 0.0, "Ce": 0.95}, "threshold_shift_V": 0.477, "largest_force_left_eV_per_angstrom": 0.108, "dopants": {"Ce": {"effective_coordination_number": 4.53, "oxygen_bond_angstrom": 2.192, "share_of_its_oxygens_on_Si": 0.53, "share_of_its_oxygens_on_Hf": 0.42}, "Te": {"effective_coordination_number": 3.38, "oxygen_bond_angstrom": 1.942, "share_of_its_oxygens_on_Si": 0.5, "share_of_its_oxygens_on_Hf": 0.36}}, "Si_O_Si_bridges": 38, "oxygens_on_one_Si": 20, "O_O_bonds": 0}, "structure_from_the_learned_potentials": {"cell_angstrom": [10.5, 10.5, 30.0], "elements": "Si O Si O O O O O O Si O O Si O O O Si O O O Si O O O Si O O O O O Si O Si Si Si Si Si Si O O O O O Si Si O O O Si O O Si O Si Si O O Si O Si O O O O Si O O O O O Si O O Hf O O O O O O O O Hf Hf O Hf O O Hf O O O O O O O O O Hf Hf Hf Hf Hf Hf Hf O Hf O O O O O Hf Hf Hf Hf O O O Hf O O O Hf O O O Hf O O O O O Hf Hf O O O O Hf O Hf O O O O Te O O Ce O Te O O O Te Ce O O O O O O Te Ce O O Ce", "tags": "001010011000010001111111000001010000111000110110110101100110010001101110211221221112112121212112221212111221111211212211222211222212122112121221111111111111111111111111", "positions_angstrom": [[4.132, 8.754, 6.071], [2.688, 8.373, 5.369], [2.861, 0.573, 14.277], [7.721, 10.191, 6.432], [1.286, 4.182, 16.741], [3.812, 10.216, 6.679], [1.936, 1.716, 6.19], [7.926, 7.266, 10.055], [5.032, 4.51, 10.894], [5.612, 3.394, 6.783], [0.353, 2.418, 8.279], [10.269, 0.332, 6.785], [8.254, 7.881, 8.606], [9.702, 2.991, 10.403], [8.756, 3.938, 8.041], [3.432, 5.638, 8.489], [9.342, 2.672, 8.873], [4.553, 2.088, 10.414], [3.587, 6.176, 15.346], [1.741, 10.27, 13.46], [3.953, 4.672, 12.102], [7.041, 2.797, 10.733], [0.408, 10.335, 15.646], [1.35, 6.279, 10.046], [0.407, 1.832, 6.741], [3.043, 1.366, 8.459], [9.001, 9.326, 8.589], [4.945, 4.82, 6.36], [0.233, 7.231, 5.691], [2.992, 10.375, 10.751], [9.237, 6.753, 6.129], [2.426, 4.275, 11.692], [8.638, 3.799, 6.415], [2.546, 6.866, 9.114], [3.883, 5.871, 6.934], [1.753, 7.31, 6.216], [4.538, 6.742, 14.123], [0.577, 0.645, 17.036], [4.922, 10.098, 9.402], [9.83, 2.774, 5.914], [2.514, 5.866, 6.039], [5.71, 3.415, 8.387], [2.299, 2.078, 14.442], [5.029, 9.572, 13.386], [7.04, 8.724, 6.213], [7.192, 1.254, 15.894], [6.117, 6.421, 14.31], [8.46, 1.379, 8.395], [5.653, 3.234, 10.048], [9.737, 0.678, 13.372], [4.424, 7.41, 6.959], [10.088, 6.98, 13.741], [5.634, 8.903, 5.409], [7.009, 10.173, 15.613], [0.231, 10.122, 14.026], [9.16, 6.843, 7.752], [8.917, 5.226, 5.701], [3.854, 0.841, 9.73], [9.223, 6.894, 12.314], [3.354, 1.25, 6.89], [6.888, 8.104, 7.735], [9.52, 3.661, 12.823], [7.098, 3.296, 6.118], [4.581, 2.198, 6.379], [8.854, 0.055, 7.545], [5.114, 9.048, 11.828], [9.83, 1.594, 17.248], [1.863, 7.658, 7.836], [10.448, 8.54, 13.905], [5.973, 9.576, 16.759], [4.127, 9.187, 10.526], [8.114, 7.74, 5.466], [9.152, 1.474, 24.576], [8.11, 2.561, 17.104], [7.723, 5.012, 20.951], [6.343, 1.471, 24.627], [9.153, 4.976, 24.574], [7.893, 8.276, 20.984], [1.413, 3.222, 22.815], [3.908, 8.472, 24.578], [8.485, 9.467, 18.54], [5.063, 4.448, 19.906], [6.568, 8.65, 18.403], [10.447, 10.22, 24.203], [8.766, 3.217, 19.113], [6.813, 3.294, 20.204], [3.903, 1.478, 24.572], [2.92, 8.689, 21.028], [7.78, 1.473, 23.104], [8.41, 9.396, 15.685], [3.944, 6.721, 22.618], [8.126, 4.139, 16.027], [9.159, 8.474, 24.577], [5.226, 1.942, 20.692], [2.727, 5.082, 20.945], [3.9, 4.976, 24.578], [6.342, 4.972, 24.628], [3.938, 3.229, 22.618], [9.2, 6.624, 20.505], [5.197, 6.722, 24.203], [7.362, 5.943, 15.794], [2.532, 4.974, 23.102], [10.047, 2.864, 20.581], [4.83, 4.279, 17.827], [3.576, 6.858, 20.261], [6.663, 3.223, 22.814], [10.45, 6.723, 24.199], [10.445, 0.753, 20.317], [1.227, 7.045, 16.555], [7.994, 1.603, 20.984], [6.422, 2.982, 18.21], [9.189, 3.221, 22.62], [3.35, 3.15, 20.468], [1.364, 9.725, 19.956], [7.78, 4.973, 23.103], [4.567, 0.094, 20.631], [9.192, 10.221, 22.619], [1.094, 4.973, 24.625], [3.212, 10.415, 15.738], [8.672, 10.109, 20.428], [1.093, 1.472, 24.631], [6.349, 8.474, 24.629], [6.666, 10.222, 22.811], [5.193, 3.223, 24.201], [1.909, 1.529, 17.262], [9.78, 6.605, 18.584], [6.668, 6.724, 22.817], [5.2, 10.221, 24.202], [1.416, 10.223, 22.815], [3.943, 10.219, 22.62], [4.309, 8.356, 14.167], [9.193, 6.724, 22.617], [4.245, 3.805, 13.479], [2.536, 8.474, 23.104], [2.529, 1.473, 23.104], [2.716, 1.228, 21.016], [6.335, 10.097, 19.854], [1.419, 6.724, 22.809], [8.32, 9.731, 11.488], [10.443, 3.221, 24.204], [2.186, 7.691, 18.967], [7.785, 8.473, 23.105], [1.1, 8.471, 24.626], [10.384, 8.576, 20.522], [4.219, 0.46, 13.409], [0.769, 5.963, 13.374], [3.753, 1.075, 17.319], [4.037, 3.356, 16.124], [0.714, 9.849, 18.038], [0.886, 4.991, 18.409], [5.828, 5.646, 16.971], [7.71, 8.063, 11.805], [3.294, 5.716, 18.148], [5.156, 7.565, 19.36], [3.538, 7.805, 10.004], [2.776, 3.902, 14.827], [8.608, 2.066, 12.138], [4.043, 6.215, 12.662], [3.477, 10.346, 18.863], [6.463, 9.874, 14.072], [10.357, 4.994, 20.604], [3.663, 2.686, 18.573], [1.321, 3.125, 19.732], [2.983, 7.359, 17.066], [0.438, 4.935, 11.469], [9.196, 6.658, 15.062], [7.669, 7.326, 17.271], [9.688, 8.241, 16.929]]}, "structure_after_r2SCAN": {"cell_angstrom": [10.5, 10.5, 30.0], "elements": "Si O Si O O O O O O Si O O Si O O O Si O O O Si O O O Si O O O O O Si O Si Si Si Si Si Si O O O O O Si Si O O O Si O O Si O Si Si O O Si O Si O O O O Si O O O O O Si O O Hf O O O O O O O O Hf Hf O Hf O O Hf O O O O O O O O O Hf Hf Hf Hf Hf Hf Hf O Hf O O O O O Hf Hf Hf Hf O O O Hf O O O Hf O O O Hf O O O O O Hf Hf O O O O Hf O Hf O O O O Te O O Ce O Te O O O Te Ce O O O O O O Te Ce O O Ce", "tags": "001010011000010001111111000001010000111000110110110101100110010001101110211221221112112121212112221212111221111211212211222211222212122112121221111111111111111111111111", "positions_angstrom": [[4.132, 8.754, 6.071], [2.688, 8.373, 5.369], [2.816, 0.596, 14.215], [7.721, 10.191, 6.432], [1.275, 4.191, 16.604], [3.812, 10.216, 6.679], [1.936, 1.716, 6.19], [7.934, 7.277, 10.06], [5.032, 4.53, 10.863], [5.612, 3.394, 6.783], [0.353, 2.418, 8.279], [10.269, 0.332, 6.785], [8.254, 7.881, 8.606], [9.691, 2.975, 10.407], [8.756, 3.938, 8.041], [3.432, 5.638, 8.489], [9.342, 2.672, 8.873], [4.552, 2.09, 10.419], [3.601, 6.185, 15.324], [1.668, 10.318, 13.406], [3.962, 4.683, 12.077], [7.025, 2.813, 10.712], [0.37, 10.314, 15.619], [1.343, 6.31, 10.049], [0.407, 1.832, 6.741], [3.043, 1.366, 8.459], [9.001, 9.326, 8.589], [4.945, 4.82, 6.36], [0.233, 7.231, 5.691], [2.992, 10.371, 10.733], [9.237, 6.753, 6.129], [2.439, 4.295, 11.672], [8.638, 3.799, 6.415], [2.546, 6.866, 9.114], [3.883, 5.871, 6.934], [1.753, 7.31, 6.216], [4.533, 6.767, 14.095], [0.546, 0.65, 16.992], [4.928, 10.109, 9.39], [9.83, 2.774, 5.914], [2.514, 5.866, 6.039], [5.71, 3.415, 8.387], [2.263, 2.108, 14.375], [4.992, 9.588, 13.352], [7.04, 8.724, 6.213], [7.152, 1.247, 15.873], [6.12, 6.469, 14.283], [8.46, 1.379, 8.395], [5.632, 3.245, 10.03], [9.651, 0.738, 13.425], [4.424, 7.41, 6.959], [10.066, 7.016, 13.714], [5.634, 8.903, 5.409], [6.979, 10.17, 15.579], [0.171, 10.156, 14.0], [9.16, 6.843, 7.752], [8.917, 5.226, 5.701], [3.858, 0.845, 9.726], [9.165, 6.879, 12.321], [3.354, 1.25, 6.89], [6.888, 8.104, 7.735], [9.532, 3.739, 12.797], [7.098, 3.296, 6.118], [4.581, 2.198, 6.379], [8.854, 0.055, 7.545], [5.109, 9.061, 11.804], [9.802, 1.604, 17.189], [1.863, 7.658, 7.836], [10.362, 8.589, 13.83], [5.944, 9.551, 16.713], [4.126, 9.19, 10.5], [8.114, 7.74, 5.466], [9.122, 1.426, 24.507], [8.08, 2.57, 17.051], [7.686, 4.96, 20.888], [6.314, 1.423, 24.557], [9.123, 4.928, 24.505], [7.863, 8.226, 20.911], [1.384, 3.174, 22.746], [3.879, 8.424, 24.508], [8.456, 9.45, 18.483], [5.019, 4.414, 19.841], [6.544, 8.61, 18.345], [10.418, 10.172, 24.134], [8.727, 3.209, 19.043], [6.751, 3.256, 20.138], [3.874, 1.43, 24.503], [2.901, 8.656, 20.961], [7.751, 1.425, 23.034], [8.374, 9.383, 15.65], [3.915, 6.673, 22.548], [8.14, 4.139, 15.967], [9.129, 8.426, 24.508], [5.172, 1.885, 20.611], [2.687, 5.037, 20.871], [3.871, 4.928, 24.509], [6.312, 4.924, 24.558], [3.908, 3.181, 22.548], [9.192, 6.579, 20.429], [5.168, 6.674, 24.134], [7.362, 5.944, 15.75], [2.502, 4.926, 23.032], [9.989, 2.844, 20.521], [4.804, 4.26, 17.751], [3.545, 6.809, 20.196], [6.634, 3.175, 22.745], [10.42, 6.675, 24.13], [10.405, 0.728, 20.268], [1.223, 7.085, 16.48], [7.956, 1.568, 20.914], [6.38, 2.952, 18.146], [9.16, 3.173, 22.551], [3.29, 3.101, 20.391], [1.335, 9.721, 19.914], [7.75, 4.925, 23.034], [4.531, 0.031, 20.553], [9.162, 10.173, 22.55], [1.064, 4.925, 24.555], [3.168, 10.426, 15.666], [8.634, 10.079, 20.363], [1.063, 1.424, 24.561], [6.32, 8.426, 24.56], [6.637, 10.174, 22.742], [5.163, 3.175, 24.132], [1.888, 1.519, 17.187], [9.761, 6.538, 18.509], [6.638, 6.676, 22.747], [5.17, 10.173, 24.132], [1.387, 10.175, 22.746], [3.913, 10.171, 22.551], [4.274, 8.376, 14.138], [9.163, 6.676, 22.548], [4.266, 3.802, 13.441], [2.506, 8.426, 23.034], [2.5, 1.425, 23.035], [2.67, 1.164, 20.938], [6.308, 10.059, 19.793], [1.39, 6.676, 22.74], [8.376, 9.706, 11.503], [10.414, 3.173, 24.134], [2.152, 7.66, 18.902], [7.755, 8.425, 23.035], [1.07, 8.423, 24.557], [10.362, 8.544, 20.444], [4.175, 0.473, 13.35], [0.772, 6.039, 13.343], [3.722, 1.052, 17.251], [3.994, 3.361, 16.061], [0.675, 9.866, 18.005], [0.868, 4.931, 18.31], [5.841, 5.616, 16.929], [7.698, 8.07, 11.795], [3.269, 5.703, 18.084], [5.108, 7.539, 19.29], [3.553, 7.801, 9.987], [2.76, 3.916, 14.751], [8.571, 2.126, 12.14], [4.05, 6.223, 12.641], [3.449, 10.319, 18.775], [6.422, 9.898, 14.041], [10.322, 4.955, 20.559], [3.617, 2.671, 18.502], [1.264, 3.081, 19.663], [2.964, 7.358, 17.026], [0.435, 4.957, 11.468], [9.205, 6.678, 15.051], [7.663, 7.308, 17.231], [9.689, 8.239, 16.902]]}, "run_times": ["melt and quench of 2 cells with the learned potential PET-MAD, 64 runs (168 atoms): 3,313 to 7,117 s each on 4 vCPUs (AMD EPYC).", "r²SCAN relaxation, 127 runs (168 atoms): 425 to 18,325 s each on 16 vCPUs (AMD EPYC, Intel Xeon).", "HSE06 single point, 4 runs (168 atoms): 764 to 3,109 s each on 16 vCPUs (AMD EPYC, Intel Xeon)."]}